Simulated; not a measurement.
{"film": "amorphous Ga–Zn oxide (Ga:Zn = 2:1)", "defect": "an oxygen vacancy", "method": "Plane-wave PAW DFT in VASP 6.6.1, with the potentials In_d, Ga_d_GW, Zn, O and H, at 450 eV, in a periodic amorphous cell of about 72 metal atoms, made self-consistent at the one k-point (¼, ¼, ¼). Each run begins with a rough one in PBEsol, which in a charged cell gives a BRMIX warning, as it starts from neutral atoms. Every run is a single point at a structure that r²SCAN relaxed in our DFT code, in a cell that a learned potential had quenched. A defect's structure is a minimum from a search about one site. It needn't be the lowest there, nor its charge the stable one. The cell has one defect for about 100 O, and a uniform background cancels any charge. Its O are matched to the perfect film's by the least movement, which also names any vacant site, and a distance from the defect is from the nearest of that site and its H. r²SCAN and LAK are meta-GGAs, and HSE06 is a screened hybrid. A quadrupole coupling, as NMR sees it, is C_Q = eQV_zz/h, where V_zz is the largest principal value in size of the electric field gradient at the nucleus, with the atoms at rest and no spin. η is that tensor's asymmetry, from 0 to 1, and near 1 the sign of C_Q means little. Q is 2.85783 for ²H, −25.58 for ¹⁷O, 772 for ¹¹⁵In, 107 for ⁷¹Ga and 122 for ⁶⁷Zn, in mb (Pyykkö, Mol. Phys. 116, 1328, 2018), the last good to 8%. The cores are frozen, so their polarisation is left out. The atoms described are any H, any hydroxyl's O, the nearest metal to any H on metal and, where electrons are trapped, the nearby metal or pair of metals whose spheres gain most s electrons in r²SCAN. Beside an H, those must also match the metals that hold the electrons in our DFT code. If that leaves no O or no metal, the most changed one is added, which is that within 4 Å whose 1s level the defect moves most, up or down. In, Ga and Zn count as bonded to O within 2.65, 2.35 and 2.5 Å, and to H within 2.45, 2.2 and 2.25, and H to O within 1.3.", "film's_making": "The film is modelled by 8 cubic, periodic and stoichiometric cells of 168 atoms, with no surface and no hydrogen of their own. A learned potential cooled each from a melt, at 10 K/ps from 1,900 to 700 K, at no pressure. r²SCAN relaxed the cells to zero pressure, though a cube keeps a shear stress of about 1 GPa, and aged them: it put a vacancy (neutral, and +2) or a proton at each O, or a hydride beside each metal atom, relaxed, undid that and relaxed again, and kept any form that was over 0.04 eV lower with no O–O or metal–metal bond. A wider search can still find lower ones. A sputtered or ALD film isn't made so, and its structure may differ.", "known_errors": "Against PySCF's r²SCAN with all electrons in 11 small molecules, the gradients at In, Ga and Zn were on average 10 to 12% too small with the usual potentials, and 2 to 4% with semicore ones, which free the next s and p shells. With either they were about 4% too small at O, and 3% too large at H. In four cells of amorphous InGaZnO₄, semicore potentials raised In's by 10%, Ga's by 9% and Zn's by 4%. No value here is corrected for that. In five defects' cells with the usual potentials, a cutoff of 600 eV or four k-points moved an element's in r²SCAN by under 1% on average. No larger cell was tried, and no second code has repeated a film.", "lab_check": "Against seven measured couplings of Zn, Ga and O in crystalline oxides and hydroxides, r²SCAN's median miss was 20%, which misses our bar of 15%, LAK's 20% and HSE06's 18%. r²SCAN's were 20 to 26% too small at three Ga, 43% at the one Zn, and up to 17% too large at three O. With semicore potentials, which we tried afterwards, its median miss was 18%. We found none at In or H, or in a film.", "series": "Quadrupole couplings: oxygen vacancies in amorphous Ga–Zn oxide (Ga:Zn = 2:1)", "cell": {"name": "cell 6, site 79, from a later search", "atoms_with_no_defect": "Ga48 Zn24 O96", "side_Å": 12.84, "film's_density_g/cm³": 5.08}, "charge": "+2", "metals_about_the_vacant_site_in_the_perfect_film": "Ga2Zn", "atoms_within_4_Å_of_the_defect_or_described_below,_by_their_numbers_in_this_cell,_xyz_in_Å": "the vacant site: 0.00 0.00 0.00; O 96: -0.71 -1.35 -0.71; Ga 26: -1.41 -0.79 1.01; Ga 20: 1.06 -1.47 -1.11; O 145: -0.30 0.03 2.18; Zn 61: 1.26 1.15 1.81; O 142: 2.32 -0.31 1.19; O 86: 2.28 -0.15 -1.43; O 101: -0.81 1.30 -2.87; O 103: -1.27 -2.48 1.75; O 160: -2.92 -0.22 -1.59; O 109: -3.07 -0.13 1.33; Ga 35: -2.00 -1.71 -2.13; O 106: 1.73 -2.92 -0.05; Ga 36: 3.40 0.65 -0.02; O 159: -2.34 2.57 -0.57; O 158: 2.66 2.35 -0.02; Ga 38: -2.50 1.61 -2.16; Ga 21: 2.61 -2.10 1.52; O 121: 1.64 -2.28 -2.76", "nuclei": [{"nucleus": "¹⁷O of atom 96", "is": "the most changed O within 4 Å", "neighbours_(and_how_many_O_each_metal_has)": "Ga at 1.82 Å (4 O), Ga at 1.94 Å (4 O), Ga at 1.95 Å (4 O)", "from_the_defect_Å": 1.69, "in_the_perfect_film": "Ga at 1.82 Å (4 O), Ga at 1.88 Å (4 O), Zn at 1.99 Å (4 O)", "moved_from_there_Å": 1.42, "in_the_perfect_film_in_r²SCAN": {"C_Q_MHz": 5.51, "η": 0.27}, "C_Q_MHz": {"r²SCAN": 7.1, "LAK": 6.72, "HSE06": 7.26}, "η": {"r²SCAN": 0.16, "LAK": 0.15, "HSE06": 0.17}}, {"nucleus": "⁶⁷Zn of atom 61", "is": "the most changed metal within 4 Å", "neighbours": "O at 1.85, 1.90 and 1.95 Å; nearest metal Ga at 2.85 Å", "from_the_defect_Å": 2.48, "in_the_perfect_film": "O at 1.94, 1.97, 1.99 and 2.10 Å; nearest metal Ga at 2.85 Å", "moved_from_there_Å": 0.4, "in_the_perfect_film_in_r²SCAN": {"C_Q_MHz": 20.8, "η": 0.82}, "C_Q_MHz": {"r²SCAN": 47.3, "LAK": 47.8, "HSE06": 47.8}, "η": {"r²SCAN": 0.66, "LAK": 0.64, "HSE06": 0.71}}], "other_atoms_within_4_Å": {"columns": "the atom (and its neighbours), its distance from the defect in Å, C_Q in MHz in the perfect film in r²SCAN, the same here in r²SCAN, LAK and HSE06, and η here in r²SCAN", "rows": ["Ga 26 (4 O) 1.90 -21.1 17.0 17.0 17.8 0.68", "Ga 20 (4 O) 2.12 29.9 -24.2 -24.3 -25.2 0.87", "O 145 (Ga2Zn) 2.20 -2.49 5.64 5.26 5.84 0.65", "O 142 (Ga2Zn) 2.63 5.31 5.01 4.69 5.19 0.86", "O 86 (Ga3) 2.70 4.40 4.16 3.87 4.33 0.69", "O 101 (Ga3) 3.26 5.86 5.08 4.74 5.23 0.18", "O 103 (Ga3) 3.29 4.73 5.03 4.65 5.25 0.41", "O 160 (Ga3) 3.33 5.14 4.53 4.36 4.61 0.41", "O 109 (Ga2Zn) 3.35 5.91 6.09 5.67 6.28 0.29", "Ga 35 (4 O) 3.39 -21.5 25.3 25.3 26.1 0.79", "O 106 (Ga2Zn2) 3.39 2.76 1.11 1.05 1.20 0.53", "Ga 36 (5 O) 3.46 -4.6 7.2 7.2 7.5 0.53", "O 159 (Ga3) 3.52 5.35 5.25 4.88 5.43 0.38", "O 158 (Ga2Zn) 3.55 -3.56 -3.19 -3.03 -3.35 0.93", "Ga 38 (5 O, was 4 O) 3.68 6.7 17.0 17.2 17.6 0.99", "Ga 21 (4 O) 3.68 9.3 21.9 22.0 22.9 0.63", "O 121 (Ga3Zn, was Ga2Zn) 3.94 3.60 3.87 3.65 4.00 0.19"]}, "run_times": ["r²SCAN ground state, with core levels and field gradients, in VASP, 2 runs (167 to 168 atoms): 411 to 492 s each on 16 vCPUs (AMD EPYC, Intel Xeon).", "LAK ground state, with core levels and field gradients, in VASP (167 atoms): 827 s on 16 vCPUs (AMD EPYC).", "HSE06 ground state, with core levels and field gradients, in VASP (167 atoms): 2,757 s on 16 vCPUs (Intel Xeon)."]}